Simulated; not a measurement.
{"formula": "CsLiGa2H8", "space_group": "R-3", "property": "relaxed structure and formation energy", "method": {"name": "r²SCAN", "program": "dft", "known_error": "On compounds other than oxides and halides in our tests, it missed measured formation enthalpies by 0.06 eV per atom and volumes by 1.6% on average. Its competing phases and elements may have used any of our builds. Put on one zero, their energies agreed within 0.13 meV per atom in nine of ten, but about one magnetic run in fifty ended in another state."}, "notes": ["A learned potential took the relaxation's first steps, and DFT finished it. No distortion of lower symmetry was looked for, except any that an order of spins or orbitals brings, so the crystal may be unstable against one.", "The hull is built from a list of measured and predicted phases of these elements, in the same method. Most of those were relaxed by a learned potential and then loosely by DFT, which in a few left the potential's cell as it was.", "The formation energy leaves out zero-point energy, which matters with so much hydrogen.", "A label such as H1 counts that element's sites, in the structure's order.", "The formation energy is relative to bcc Cs, bcc Li, α-Ga and H₂ molecules.", "Our list of phases has no other structure of this formula, so none was compared.", "The gap in r²SCAN is typically 20 to 30% too narrow, by our tests."], "structure": {"cell": {"a": 5.138, "c": 23.99}, "sites": [["Cs", "3a", 0, 0, 0], ["Li", "3b", 0, 0, 0.5], ["Ga", "6c", 0, 0, 0.2351], ["H", "6c", 0, 0, 0.3017], ["H", "18f", 0.0164, 0.4004, 0.8828]], "relaxed_in": "r²SCAN", "before_relaxation": {"source": "a calculated one from the Alexandria database", "space_group": "R-3", "cell": {"a": 5.079, "c": 24.188}, "sites": [["Cs", "3a", 0, 0, 0], ["Li", "3b", 0, 0, 0.5], ["Ga", "6c", 0, 0, 0.234], ["H", "6c", 0, 0, 0.3008], ["H", "18f", 0.0124, 0.3903, 0.8821]]}}, "values": {"formation_energy_eV_per_atom": -0.208, "energy_above_hull_meV_per_atom": 12, "cohesive_energy_eV_per_atom": 2.43, "band_gap_eV": 5.46, "gap_is_direct": false, "least_direct_gap_eV": 5.64, "density_g_per_cm3": 2.61, "volume_Å3_per_atom": 15.24, "magnetic_order": "none", "dimensions_of_bonding": 3, "is_polar": false, "nearest_neighbours_Å": {"Ga–H": 1.58, "Li–H": 2.03, "Cs–H": 3.06}, "neighbours": {"Cs": "12 H (6 at 3.06 and 6 at 3.46 Å)", "Li": "6 H at 2.03 Å [LiH₆ octahedron]", "Ga": "4 H (3 at 1.58 and 1 at 1.60 Å) [GaH₄ tetrahedron]", "H1": "1 Ga at 1.60 Å and 3 Cs at 3.06 Å", "H2": "1 Ga at 1.58 Å, 1 Li at 2.03 Å and 1 Cs at 3.46 Å"}, "shortest_distances_of_other_pairs_Å": {"Li–Ga": 3.39, "Cs–Ga": 3.79}, "lowest_mixture_of_other_formulas": [{"formula": "CsGaH4", "space_group": "Pnma", "share_of_atoms": 0.5, "formation_energy_eV_per_atom": -0.278, "structure_is_from": "the Materials Project"}, {"formula": "H2", "share_of_atoms": 0.274}, {"formula": "LiH", "space_group": "Fm-3m", "share_of_atoms": 0.119, "formation_energy_eV_per_atom": -0.468, "structure_is_from": "the Materials Project"}, {"formula": "Li2Ga7", "space_group": "Cm", "share_of_atoms": 0.107, "formation_energy_eV_per_atom": -0.233, "structure_is_from": "the Materials Project"}], "energy_above_that_mixture_meV_per_atom": 12}, "notes_on_the_results": {"notes": ["Through its 6 H, Li shares corners with 6 Ga. Through its 4 H, Ga shares corners with 3 Li. That count leaves out Cs.", "No moments survive from a start with parallel spins.", "The band gap is indirect, from a point near k = (0, 0.17, 0.33) to the zone-boundary point k = (0, 0.5, 1). The least direct gap lies at the zone-boundary point k = (0, 0.5, 1). Here k is in the reciprocal axes of the conventional cell."]}, "run_times": {"relaxation_and_ground_state": ["The learned potential PET-MAD, first guess at the structure, which DFT may not use (12 atoms): 9 s on 4 vCPUs (AMD EPYC).", "r²SCAN single point, 2 runs (12 atoms): 8 s (242 k-points) and 12 s (49 k-points, spin-polarised) on 4 vCPUs (Intel Xeon).", "r²SCAN relaxation (12 atoms, 49 k-points, 7 steps): 10 s on 4 vCPUs (Intel Xeon).", "r²SCAN single point with band energies, 2 runs (12 atoms, 49 k-points): 6 s (bands at 36 k-points) and 19 s (bands at 69 k-points) on 4 vCPUs (Intel Xeon).", "Together these used 4.3 vCPU-minutes."]}}